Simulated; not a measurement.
{"formula": "CsPbPS4", "space_group": "Pnma", "property": "electronic permittivity and Born charges", "method": {"name": "HSE06 perturbation theory, with the ions held, on the structure from r²SCAN+rVV10", "program": "dft", "known_error": "In our tests of HSE06 on 19 crystals without moments, the electronic permittivity was typically 2% from the measured one, and at worst 35% too low."}, "notes": ["The indices and the reflectance, at normal incidence, hold well below the gap and above the vibrations, and the polarisability is by Clausius and Mossotti's relation. A single permittivity is a mean over directions, and the single index and the reflectance follow from the mean electronic permittivity. The principal indices are listed lowest first, and the birefringence is their spread.", "Tensors have x along a and y in the plane of a and b, and a Born tensor is that of the atom at its site's listed position, with a row for each direction of the field. An element's sites are numbered in the structure's order.", "The values leave out spin–orbit coupling.", "The remaining notes are on the crystal's structure and ground state.", "The gap in r²SCAN+rVV10 is typically 20 to 30% too narrow, by our tests.", "With spin–orbit coupling a gap in r²SCAN+rVV10 is usually too narrow, so it needn't be nearer the real one than the gap without."], "caution": "Some of these results are doubtful; see the notes after them.", "values": {"electronic_permittivity": 4.79, "refractive_index": 2.19, "principal_refractive_indices": [2.018, 2.221, 2.316], "birefringence": 0.298, "reflectance_below_the_gap": 0.139, "electronic_polarisability_Å3_per_formula_unit": 25.7, "electronic_permittivity_tensor": [[4.07, 0, 0], [0, 4.93, 0], [0, 0, 5.36]], "born_charges_e": [{"site": "Cs", "mean": 1.48, "tensor": [[1.9, 0, 0.15], [0, 1.35, 0], [0.11, 0, 1.2]]}, {"site": "Pb", "mean": 3.31, "tensor": [[2.33, 0, 0.09], [0, 3.25, 0], [-0.1, 0, 4.34]]}, {"site": "P", "mean": 2.36, "tensor": [[1.26, 0, -0.44], [0, 2.66, 0], [0.24, 0, 3.15]]}, {"site": "S1", "mean": -1.88, "tensor": [[-1.37, 0, 0.04], [0, -1.55, 0], [0.31, 0, -2.72]]}, {"site": "S2", "mean": -1.63, "tensor": [[-1.58, 0, 0.2], [0, -0.96, 0], [0.09, 0, -2.37]]}, {"site": "S3", "mean": -1.82, "tensor": [[-1.27, -0.06, -0.11], [-0.13, -2.38, -0.23], [-0.02, -0.17, -1.8]]}]}, "structure": {"cell": {"a": 17.941, "b": 6.77, "c": 6.357}, "sites": [["Cs", "4c", 0.2066, 0.25, 0.0453], ["Pb", "4c", 0.484, 0.25, 0.7907], ["P", "4c", 0.4057, 0.25, 0.2815], ["S", "4c", 0.0181, 0.25, 0.1544], ["S", "4c", 0.3439, 0.25, 0.5492], ["S", "8d", 0.1169, 0.5055, 0.6028]], "relaxed_in": "r²SCAN+rVV10", "starting_structure": "a measured one from the Crystallography Open Database"}, "ground_state": {"method": "r²SCAN+rVV10", "program": "dft", "energy_above_hull_meV_per_atom": 0, "magnetic_order": "none"}, "notes_on_the_results": {"notes": ["Those differ slightly, which adds to the error of any difference between the runs, and can by itself fail a check.", "The field's k-mesh was a little too coarse. So HSE06's response is corrected by two thirds of the change that r²SCAN shows from that mesh to a converged one, since HSE06's electronic permittivity changed by about that share in our tests. Uncorrected, the mean electronic permittivity is 4.74.", "The structure's stability wasn't tested in HSE06. In r²SCAN+rVV10 a vibration at Γ is imaginary, at 38i cm⁻¹."]}, "run_times": {"this_property": ["HSE06 single point (28 atoms, 9 k-points): 22 s on 16 vCPUs (AMD EPYC).", "HSE06 DFPT permittivity and Born charges with their ground state (28 atoms, 9 k-points): 14 min on 32 vCPUs (Intel Xeon).", "r²SCAN DFPT permittivity and Born charges with their ground state (28 atoms, 9 k-points): 89 s on 16 vCPUs (Intel Xeon).", "r²SCAN DFPT permittivity and Born charges with their ground state (28 atoms, 18 k-points, further k-points of its own for the field's response): 47 s on 16 vCPUs (AMD EPYC).", "Together these used 8.2 vCPU-hours."]}}